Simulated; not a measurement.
{"formula": "K3Ag2MnBr9", "space_group": "P-3m1", "property": "Bader charges", "method": {"name": "r²SCAN+U+rVV10 (U = 1.7 eV on Mn), with Bader's analysis of the density", "program": "our DFT code", "known_error": "In our tests on over 100 crystals, our DFT code's and VASP's mean charges of an element differed by 0.01 e in the median, and by about 0.3 e at most, in perchlorates, where our DFT code's match a calculation with all the electrons."}, "notes": ["Sites are numbered by element in the order of the structure's list, and are given only where an element's atoms differ by 0.05 e or more.", "A Bader charge is not an oxidation state: in a salt it's usually smaller, and in an alloy it also counts how the atoms share the space.", "Our own script averages the atoms' charges, and gives any maximum of the density on a bond between two like atoms of a non-metal or metalloid to those atoms.", "Electrons between the atoms, as in an electride, count as an atom's unless the density has a maximum there.", "The remaining notes are on the crystal's structure and ground state.", "r²SCAN+U+rVV10 can choose the wrong magnetic order, or give one to a crystal that really has none."], "caution": "The crystal's structure or ground state is in some doubt; see the notes after the results.", "values": {"mean_charges_e": {"K": 0.89, "Ag": 0.65, "Mn": 1.37, "Br": -0.59}, "charges_of_unlike_sites_e": {"Br1": -0.52, "Br2": -0.63}, "mean_basin_volumes_Å3": {"K": 24.4, "Ag": 16.8, "Mn": 11.1, "Br": 36.5}}, "structure": {"cell": {"a": 7.479, "c": 9.215}, "sites": [["K", "1a", 0, 0, 0], ["K", "2d", "1/3", "2/3", 0.33], ["Ag", "2d", "1/3", "2/3", 0.8331], ["Mn", "1b", 0, 0, 0.5], ["Br", "3e", 0.5, 0, 0], ["Br", "6i", 0.1637, 0.8363, 0.6619]], "relaxed_in": "r²SCAN+U+rVV10 (U = 1.7 eV on Mn)", "starting_structure": "a calculated one from the Alexandria database"}, "ground_state": {"method": "r²SCAN+U+rVV10", "program": "our DFT code", "energy_above_hull_meV_per_atom": 40, "magnetic_order": "antiferromagnetic"}, "notes_on_the_results": {"notes": ["The remaining notes are on the crystal's structure and ground state.", "The ground state's Fermi level lies about 0.6 eV below a gap of about 2.2 eV, with 4 holes between them for every 30 atoms.", "The crystal comes out as a metal with its U, which suits insulators: a U favours moments, and an order of charges or orbitals that would open a gap can be missed."]}, "run_times": {"this_property": ["Our DFT code, r²SCAN+U+rVV10 single point with Bader charges (30 atoms, 144 k-points, spin-polarised): 92 s on 16 vCPUs (Intel Xeon)."]}}